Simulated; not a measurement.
{"material": "amorphous SiO₂/largely crystalline HfO₂ with an oxide layer of 50% Sc and 50% Sr", "family": "dipole layers between amorphous silica and largely crystalline hafnia", "design": {"dopant": "Sr", "codopant": "Sc", "share": 50}, "added_cations_1e14_per_cm2": {"Sc": 3.63, "Sr": 3.63}, "method": "Learned potentials made this structure. NEP89 quenched the two films, and PET-MAD relaxed them, and then, with every mass set to 25 u, melted the middle of the stack at 5000 K, held it at 3200 K for 4.5 ps, cooled it to 1400 K in 9 ps and then to 100 K, and relaxed it. r²SCAN at 500 eV (PAW, Γ point, dipole correction) then relaxed it for up to 12 steps, towards 0.12 eV/Å. Atoms tagged 0 stayed where the potentials put them, and those tagged 2 moved as one body. The undoped stacks' and crystalline oxides' values were calculated beforehand in the DFT code, with the same PAW files. A threshold shift is the vacuum step of a blank, which is the same stack with a layer of HfO₂, less this stack's.", "check_against_measurements": "This method missed its check: for six elements, differences between mean shifts were 0.32 V off, where 0.25 was allowed and predicting no change gives 0.44. That supports a large change's direction, and not its size. The other quantities are unchecked. Measured with Sc alone, in other stacks: −0.05 V for a whole film of its oxide, with fixed charge taken out (Adachi et al., ECS Transactions 11(4), 157, 2007). Measured with Sr alone, in other stacks: the most negative of five caps of unknown dose (Kirsch et al., Applied Physics Letters, 2008), whose shifts were 0.25 to 0.6 V in size (Sivasubramani et al., VLSI Symposium 2007).", "limits": "There is no silicon channel, gate metal or fixed charge, and the layer was put at the interface by hand. The potentials have no explicit long-range electrostatics. PET-MAD's energies favour large dipoles more than r²SCAN's do, so it probably exaggerates differences between layers. The slab's free faces can set its gap. The melt's height is fixed by an assumed volume for each oxide, which the added thickness mostly repeats.", "note": "This is one small glass. Its step scatters from glass to glass by 0.6 to 1.2 V, depending on the layer, so only the mean of many is a prediction. A state's shares are as the DFT code divides it among the atoms, and another division would give other shares.", "zero_of_the_shifts": "The blank only adds HfO₂ to HfO₂, which should shift nothing, yet its vacuum step lies 0.26 ± 0.05 V from that of the stack with no layer, for an unknown cause. So the zero of these shifts is unsure by about that much, and those from the blank were mostly more negative than the measured ones.", "threshold_shift_of_all_cells_V": {"mean": -0.715, "standard_error": 0.079, "cells": 128, "mean_from_the_stack_with_no_layer": -0.45}, "r2SCAN": {"vacuum_step_hafnia_less_silica_eV": -1.64, "slab_gap_eV": 4.059, "highest_filled_state_shares": {"O": 0.94, "Si": 0.03, "Hf": 0.01, "Sc": 0.01, "Sr": 0.0}, "lowest_empty_state_shares": {"O": 0.31, "Si": 0.01, "Hf": 0.13, "Sc": 0.55, "Sr": 0.01}, "threshold_shift_V": 0.096, "largest_force_left_eV_per_angstrom": 0.093, "dopants": {"Sc": {"effective_coordination_number": 5.12, "oxygen_bond_angstrom": 2.097, "share_of_its_oxygens_on_Si": 0.42, "share_of_its_oxygens_on_Hf": 0.74}, "Sr": {"effective_coordination_number": 6.44, "oxygen_bond_angstrom": 2.597, "share_of_its_oxygens_on_Si": 0.57, "share_of_its_oxygens_on_Hf": 0.57}}, "Si_O_Si_bridges": 41, "oxygens_on_one_Si": 14, "O_O_bonds": 0}, "structure_from_the_learned_potentials": {"cell_angstrom": [10.5, 10.5, 29.0], "elements": "O Si Si Si O O O Si O O O O O O O Si O O Si Si O O Si O O Si O O Si O Si O Si O Si O O O Si O O O O O Si Si O O O Si O O O O Si O O Si O O O O O Si O Si O Si Si Si O O O O O Hf O Hf O O Hf Hf Hf Hf Hf O O O Hf O O O O Hf O Hf O O O O O O O O O O O O O Hf O Hf Hf O Hf Hf O O O O Hf Hf O O O Hf O O Hf O Hf Hf Hf O O O Hf O O O O Hf O O Sc O Sr O Sr Sc Sr O O O O Sc O Sc O O Sr O", "tags": "111010100110101011000100100011101000011111101111011010101000010100111010111121111111212121222221221212221222122122211111211122211122221122122121111111111111111111", "positions_angstrom": [[7.949, 7.281, 12.401], [6.612, 10.081, 10.171], [1.023, 6.745, 13.911], [6.634, 8.382, 7.491], [9.39, 3.24, 15.074], [3.826, 2.789, 8.806], [8.087, 0.177, 10.389], [9.465, 2.589, 8.259], [0.504, 2.255, 7.795], [6.156, 9.196, 11.471], [0.178, 5.709, 10.619], [0.215, 10.23, 7.752], [5.559, 0.782, 9.829], [9.564, 5.928, 6.071], [3.492, 1.514, 11.135], [0.152, 10.073, 6.117], [1.674, 3.526, 11.056], [7.438, 4.59, 11.35], [8.408, 1.641, 5.822], [4.251, 2.934, 7.266], [5.741, 6.997, 7.493], [8.248, 8.76, 15.479], [5.97, 5.375, 7.414], [7.142, 5.053, 6.35], [5.923, 6.64, 10.819], [5.689, 0.572, 6.084], [8.088, 7.968, 6.948], [10.138, 7.206, 8.382], [1.892, 1.899, 11.307], [10.192, 4.022, 12.725], [6.968, 5.59, 10.157], [8.391, 1.663, 7.457], [4.566, 2.048, 10.058], [6.766, 9.087, 8.933], [2.854, 0.858, 6.13], [1.548, 0.157, 5.458], [4.211, 0.313, 5.414], [1.274, 1.046, 10.001], [9.777, 6.845, 9.89], [5.515, 7.371, 13.379], [5.299, 3.247, 10.848], [8.649, 9.635, 12.917], [1.691, 5.716, 12.782], [4.683, 4.481, 6.967], [9.262, 8.279, 12.315], [8.293, 10.073, 14.436], [6.792, 0.109, 14.652], [9.162, 2.46, 9.838], [3.076, 2.492, 6.205], [6.471, 3.416, 11.935], [8.258, 6.383, 9.695], [6.43, 4.784, 8.85], [9.785, 8.212, 10.788], [9.149, 4.119, 7.862], [6.316, 7.662, 12.061], [2.651, 0.53, 7.74], [2.231, 7.476, 14.697], [9.586, 7.378, 6.848], [9.504, 0.503, 5.423], [8.792, 3.213, 5.423], [6.974, 1.133, 5.233], [1.767, 1.621, 12.894], [6.045, 9.573, 6.578], [2.636, 3.332, 16.189], [5.433, 1.809, 7.12], [8.686, 4.574, 6.368], [9.841, 1.332, 12.12], [8.676, 1.517, 11.083], [0.772, 4.693, 11.772], [1.196, 0.878, 8.374], [7.372, 2.076, 11.939], [10.424, 8.464, 5.951], [8.535, 2.572, 20.109], [4.013, 3.135, 15.433], [1.393, 2.586, 20.084], [8.392, 6.401, 18.199], [10.197, 1.262, 21.952], [3.015, 3.853, 19.662], [10.113, 0.016, 18.049], [3.506, 5.494, 18.587], [6.203, 9.191, 16.231], [10.294, 3.943, 19.666], [9.961, 9.059, 19.649], [6.585, 9.303, 19.533], [6.697, 5.041, 23.34], [1.372, 8.144, 20.049], [4.948, 8.993, 23.705], [7.069, 0.026, 17.629], [4.948, 7.625, 22.234], [8.529, 5.059, 19.729], [3.192, 3.791, 21.754], [6.696, 6.509, 21.946], [10.2, 3.79, 21.757], [10.196, 5.04, 23.343], [3.195, 1.261, 21.949], [8.458, 1.378, 18.428], [4.944, 3.744, 23.705], [1.449, 8.99, 23.706], [1.439, 2.26, 15.767], [10.196, 6.509, 21.95], [4.997, 7.766, 20.068], [1.449, 3.743, 23.717], [1.446, 0.932, 23.767], [8.446, 0.936, 23.766], [1.936, 4.773, 16.131], [8.443, 6.188, 23.764], [6.704, 3.788, 21.757], [4.948, 0.934, 23.759], [4.899, 3.051, 19.976], [4.947, 2.375, 22.233], [6.704, 9.038, 21.751], [1.257, 1.184, 17.533], [1.446, 7.624, 22.231], [1.446, 6.186, 23.764], [8.447, 7.627, 22.232], [10.287, 4.499, 16.224], [10.024, 7.886, 17.936], [4.455, 10.151, 15.667], [10.146, 2.648, 17.941], [2.553, 0.31, 18.736], [10.197, 10.287, 23.337], [3.448, 9.298, 19.599], [2.778, 2.82, 17.788], [6.327, 5.499, 18.531], [3.198, 6.51, 21.95], [6.699, 10.29, 23.336], [10.199, 9.039, 21.75], [1.475, 9.986, 16.326], [6.796, 3.896, 19.615], [4.956, 9.186, 18.029], [1.446, 2.377, 22.241], [8.449, 2.379, 22.238], [3.196, 10.286, 23.336], [8.452, 3.744, 23.715], [8.444, 7.825, 20.065], [6.964, 2.666, 18.074], [3.196, 5.039, 23.341], [6.7, 1.261, 21.946], [8.35, 10.402, 19.854], [4.948, 6.186, 23.767], [8.45, 8.993, 23.707], [4.922, 6.932, 18.111], [3.196, 9.038, 21.749], [5.06, 0.002, 20.058], [10.484, 2.074, 13.824], [8.475, 5.452, 16.496], [8.216, 5.101, 13.881], [6.965, 7.878, 17.878], [4.647, 1.35, 13.847], [3.112, 8.722, 16.059], [4.163, 5.638, 14.264], [0.032, 7.855, 13.222], [1.451, 5.142, 20.101], [2.896, 7.921, 17.964], [9.584, 0.37, 15.034], [10.123, 9.256, 16.361], [10.472, 5.347, 18.129], [1.57, 6.549, 18.677], [10.47, 5.995, 14.878], [5.941, 3.799, 13.383], [4.889, 1.372, 17.856], [4.908, 7.402, 16.131]]}, "structure_after_r2SCAN": {"cell_angstrom": [10.5, 10.5, 29.0], "elements": "O Si Si Si O O O Si O O O O O O O Si O O Si Si O O Si O O Si O O Si O Si O Si O Si O O O Si O O O O O Si Si O O O Si O O O O Si O O Si O O O O O Si O Si O Si Si Si O O O O O Hf O Hf O O Hf Hf Hf Hf Hf O O O Hf O O O O Hf O Hf O O O O O O O O O O O O O Hf O Hf Hf O Hf Hf O O O O Hf Hf O O O Hf O O Hf O Hf Hf Hf O O O Hf O O O O Hf O O Sc O Sr O Sr Sc Sr O O O O Sc O Sc O O Sr O", "tags": "111010100110101011000100100011101000011111101111011010101000010100111010111121111111212121222221221212221222122122211111211122211122221122122121111111111111111111", "positions_angstrom": [[7.828, 7.263, 12.338], [6.493, 10.062, 10.152], [0.77, 6.59, 13.927], [6.634, 8.382, 7.491], [9.021, 3.113, 14.904], [3.826, 2.789, 8.806], [7.907, 0.272, 10.382], [9.465, 2.589, 8.259], [0.504, 2.255, 7.795], [6.048, 9.174, 11.443], [0.017, 5.634, 10.564], [0.215, 10.23, 7.752], [5.322, 0.614, 9.764], [9.564, 5.928, 6.071], [3.433, 1.63, 11.194], [0.152, 10.073, 6.117], [1.54, 3.495, 11.016], [7.361, 4.623, 11.358], [8.408, 1.641, 5.822], [4.251, 2.934, 7.266], [5.741, 6.997, 7.493], [7.954, 8.662, 15.311], [5.97, 5.375, 7.414], [7.142, 5.053, 6.35], [5.798, 6.616, 10.803], [5.689, 0.572, 6.084], [8.088, 7.968, 6.948], [10.138, 7.206, 8.382], [1.79, 1.887, 11.32], [10.013, 3.904, 12.64], [6.904, 5.612, 10.156], [8.391, 1.663, 7.457], [4.502, 1.978, 10.036], [6.766, 9.087, 8.933], [2.854, 0.858, 6.13], [1.548, 0.157, 5.458], [4.211, 0.313, 5.414], [1.295, 1.002, 9.993], [9.699, 6.845, 9.872], [5.45, 7.371, 13.369], [5.473, 3.053, 10.707], [8.499, 9.632, 12.848], [1.46, 5.654, 12.74], [4.683, 4.481, 6.967], [9.134, 8.258, 12.315], [8.007, 10.035, 14.344], [6.493, 0.02, 14.516], [9.166, 2.465, 9.835], [3.076, 2.492, 6.205], [6.474, 3.36, 11.907], [8.152, 6.474, 9.679], [6.43, 4.784, 8.85], [9.773, 8.172, 10.834], [9.149, 4.119, 7.862], [6.211, 7.654, 12.022], [2.651, 0.53, 7.74], [1.986, 7.282, 14.716], [9.586, 7.378, 6.848], [9.504, 0.503, 5.423], [8.792, 3.213, 5.423], [6.974, 1.133, 5.233], [1.702, 1.649, 12.924], [6.045, 9.573, 6.578], [2.267, 3.343, 16.161], [5.433, 1.809, 7.12], [8.686, 4.574, 6.368], [9.921, 1.172, 11.976], [8.678, 1.511, 11.064], [0.587, 4.62, 11.715], [1.196, 0.878, 8.374], [7.542, 2.162, 12.067], [10.424, 8.464, 5.951], [8.178, 2.285, 19.925], [3.535, 3.399, 15.224], [1.034, 2.289, 19.852], [8.007, 6.168, 18.108], [9.847, 0.968, 21.761], [2.693, 3.555, 19.496], [9.839, -0.164, 17.919], [3.274, 5.21, 18.507], [5.894, 8.991, 16.012], [9.911, 3.72, 19.514], [9.648, 8.789, 19.436], [6.244, 9.049, 19.358], [6.347, 4.747, 23.149], [1.021, 7.843, 19.838], [4.598, 8.699, 23.514], [6.722, -0.225, 17.479], [4.599, 7.331, 22.043], [8.121, 4.782, 19.641], [2.843, 3.496, 21.563], [6.347, 6.215, 21.755], [9.85, 3.496, 21.566], [9.847, 4.745, 23.152], [2.845, 0.967, 21.758], [8.12, 1.11, 18.247], [4.594, 3.45, 23.514], [1.1, 8.696, 23.515], [1.058, 2.317, 15.664], [9.846, 6.215, 21.759], [4.657, 7.505, 19.87], [1.099, 3.449, 23.526], [1.096, 0.638, 23.576], [8.097, 0.642, 23.575], [1.479, 4.699, 16.56], [8.093, 5.894, 23.573], [6.354, 3.494, 21.566], [4.598, 0.64, 23.568], [4.564, 2.734, 19.819], [4.598, 2.081, 22.042], [6.354, 8.744, 21.56], [0.951, 1.018, 17.393], [1.096, 7.33, 22.041], [1.096, 5.892, 23.573], [8.098, 7.332, 22.041], [9.867, 4.246, 16.203], [9.584, 7.746, 17.686], [4.176, 10.04, 15.52], [9.776, 2.496, 17.753], [2.208, 0.045, 18.57], [9.847, 9.992, 23.146], [3.076, 9.006, 19.422], [2.565, 2.544, 17.602], [6.009, 5.249, 18.345], [2.849, 6.216, 21.759], [6.349, 9.996, 23.145], [9.849, 8.745, 21.559], [1.191, 9.898, 16.148], [6.436, 3.622, 19.424], [4.561, 8.961, 17.816], [1.096, 2.083, 22.05], [8.099, 2.085, 22.048], [2.846, 9.992, 23.145], [8.102, 3.45, 23.525], [8.122, 7.548, 19.884], [6.634, 2.412, 17.881], [2.846, 4.745, 23.15], [6.351, 0.967, 21.756], [8.02, 10.127, 19.67], [4.599, 5.892, 23.576], [8.1, 8.699, 23.516], [4.608, 6.689, 17.921], [2.846, 8.744, 21.558], [4.707, -0.284, 19.893], [10.275, 2.04, 13.732], [8.1, 5.258, 16.359], [7.967, 5.11, 13.858], [6.594, 7.659, 17.718], [4.243, 1.445, 13.781], [2.853, 8.615, 15.999], [3.981, 5.619, 14.022], [-0.217, 7.783, 13.363], [1.128, 4.832, 19.871], [2.574, 7.633, 17.802], [9.275, 0.312, 15.015], [9.841, 9.087, 16.174], [9.965, 5.233, 18.096], [1.314, 6.145, 18.366], [10.263, 5.732, 14.836], [5.743, 3.738, 13.27], [4.572, 1.062, 17.765], [4.607, 7.223, 15.947]]}, "run_times": ["melt and quench of 2 cells with the learned potential PET-MAD, 64 runs (162 atoms): 1,805 to 4,701 s each on 4 vCPUs (AMD EPYC, Intel Xeon).", "r²SCAN relaxation, 128 runs (162 atoms): 118 to 1,779 s each on 16 vCPUs (AMD EPYC, Intel Xeon).", "HSE06 single point, 4 runs (162 atoms): 430 to 992 s each on 16 vCPUs (AMD EPYC, Intel Xeon)."]}